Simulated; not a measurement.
{"film": "amorphous Ga–Zn oxide (Ga:Zn = 1:2)", "defect": "an oxygen vacancy", "method": "Plane-wave PAW DFT in VASP 6.6.1, with the potentials In_d, Ga_d_GW, Zn, O and H, at 450 eV, in a periodic amorphous cell of about 72 metal atoms, made self-consistent at the one k-point (¼, ¼, ¼). Each run begins with a rough one in PBEsol, which in a charged cell gives a BRMIX warning, as it starts from neutral atoms. Every run is a single point at a structure that r²SCAN relaxed in our DFT code, in a cell that a learned potential had quenched. A defect's structure is a minimum from a search about one site. It needn't be the lowest there, nor its charge the stable one. The cell has one defect for about 100 O, and a uniform background cancels any charge. Its O are matched to the perfect film's by the least movement, which also names any vacant site, and a distance from the defect is from the nearest of that site and its H. The O K edge is the absorption of X-rays by one O's 1s electron, in the dipole approximation, as the mean of three polarisations. The cell is made self-consistent, without spin, with a whole 1s electron or half of one taken from that O and from the cell, in the meta-GGA r²SCAN or LAK. With that density held, the empty levels are found at four special k-points. A line's energy is its level, plus the cost in total energy of the whole hole in the same functional, plus one constant for each method, which puts crystalline ZnO's highest peak at 537.6 eV, the median of seven published spectra, which span 1.1 eV. Lines are Gaussians, 1 eV wide at half height, and there are no vibrations or excitations of a second electron. Everything is for 528 to 548 eV. The edge is where the cross-section first reaches 0.25 Mb, the mean energy is weighted by it, and a peak is a maximum that stands out by 3% of the highest. An initial-state shift is the depth of r²SCAN's 1s level with no hole, less the mean in the perfect cell. For that, the levels of the half of the atoms that lie furthest from the defect are aligned with the perfect cell's. The O is the hydroxyl's, or at a vacancy the one within 4 Å whose level the vacancy changes most, up or down. It's compared with the O at the same site of the perfect film. A film's spectrum would be the mean over all its O. In, Ga and Zn count as bonded to O within 2.65, 2.35 and 2.5 Å, and to H within 2.45, 2.2 and 2.25, and H to O within 1.3.", "film's_making": "The film is modelled by 7 cubic, periodic and stoichiometric cells of 156 atoms, with no surface and no hydrogen of their own. A learned potential cooled each from a melt, at 30 K/ps from 1,900 to 700 K, at no pressure. Most compositions were cooled more slowly, but those like this one then tend to crystallise. 1 more of this film's cells was dropped for beginning to crystallise. r²SCAN relaxed the cells to zero pressure, though a cube keeps a shear stress of about 1 GPa, and aged them: it put a vacancy (neutral, and +2) or a proton at each O, or a hydride beside each metal atom, relaxed, undid that and relaxed again, and kept any form that was over 0.04 eV lower with no O–O or metal–metal bond. A wider search can still find lower ones. A sputtered or ALD film isn't made so, and its structure may differ.", "known_errors": "At three sites in r²SCAN with a whole hole, a 3×3×3 mesh in place of the four k-points changed the cross-section by 1% on average, and moved the edge and peaks by at most 0.1 eV, though a faint peak can come or go. No larger cell was tried, and no second code has repeated a spectrum.", "lab_check": "Six measured peaks of crystalline β-Ga₂O₃, In₂O₃ and Mg(OH)₂ were compared with our nearest ones. On the scale that we had fixed beforehand, from the highest peaks of ZnO and MgO, r²SCAN's with a whole hole were 1.0 eV off on average, or 30% of the peaks' spacing, which misses our bar of 15%. That matched different peaks of MgO, so after seeing the spectra we set the scale here on ZnO alone. On it the miss is 0.5 eV (15%) with a whole hole in either functional, which is no fresh test. Half a hole does as well on the oxides, but gives no separate first peak in the hydroxide. The heights weren't checked, and we found no measured spectrum of a film like these or of a defect.", "series": "O K edges: oxygen vacancies in amorphous Ga–Zn oxide (Ga:Zn = 1:2)", "cell": {"name": "cell 6, site 126", "atoms_with_no_defect": "Ga24 Zn48 O84", "side_Å": 12.54, "film's_density_g/cm³": 5.14}, "charge": "0", "metals_about_the_vacant_site_in_the_perfect_film": "GaZn3", "atoms_within_4_Å_of_the_defect_or_described_below,_by_their_numbers_in_this_cell,_xyz_in_Å": "the vacant site: 0.00 0.00 0.00; Zn 62: -1.19 0.45 -0.64; Ga 13: 1.31 0.62 -0.82; Zn 59: 0.66 -1.83 -0.06; Zn 63: -0.60 1.06 2.04; O 101: 2.39 -0.74 0.03; O 136: -2.14 1.33 0.81; O 120: -2.09 -1.19 -1.21; O 153: -0.64 1.97 -1.86; O 116: 0.99 0.22 2.62; O 103: 2.13 2.23 -0.34; O 112: 1.80 0.27 -2.63; Zn 27: 2.80 -0.17 1.87; O 111: 1.07 -2.68 -1.76; O 132: 0.71 -2.99 1.47; Zn 39: 0.09 1.14 -3.41; O 105: -0.33 3.07 2.08; Zn 38: 1.39 3.38 1.07; Zn 57: 0.90 -1.66 3.34; Zn 30: -1.82 -1.66 -3.04; O 118: -1.98 0.47 3.40; Zn 25: -3.45 0.41 1.96", "O": "atom 136", "is": "the most changed O within 4 Å", "neighbours_(and_how_many_O_each_metal_has)": "Zn at 1.95 Å (3 O), Zn at 1.96 Å (4 O), Zn at 1.98 Å (5 O), Zn at 1.99 Å (4 O)", "from_the_defect_Å": 2.65, "in_the_perfect_film": "Zn at 1.92 Å (4 O), Zn at 1.93 Å (4 O), Zn at 1.95 Å (5 O), Zn at 2.07 Å (5 O)", "moved_from_there_Å": 0.19, "initial-state_shift_in_r²SCAN_eV": -0.32, "of_which_the_change_from_the_perfect_film_eV": 0.38, "absorption_in_the_perfect_film": {"cross-section_in_Mb_at_every_0.5_eV_from_528_eV": {"r²SCAN, whole hole": "0.00 0.00 0.00 0.00 0.00 0.01 0.05 0.11 0.21 0.33 0.49 0.65 0.79 0.85 0.73 0.68 0.75 0.83 0.91 1.00 1.00 0.93 0.86 0.73 0.68 0.68 0.60 0.48 0.45 0.47 0.51 0.53 0.47 0.39 0.34 0.32 0.31 0.29 0.27 0.26 0.25", "r²SCAN, half a hole": "0.00 0.00 0.00 0.00 0.02 0.05 0.10 0.16 0.24 0.34 0.46 0.60 0.75 0.74 0.67 0.71 0.78 0.81 0.88 1.05 1.16 1.15 1.01 0.90 0.95 0.92 0.74 0.64 0.65 0.67 0.71 0.67 0.58 0.50 0.45 0.41 0.37 0.35 0.33 0.30 0.28", "LAK, whole hole": "0.00 0.00 0.00 0.00 0.00 0.02 0.06 0.14 0.24 0.38 0.54 0.68 0.80 0.77 0.66 0.65 0.74 0.82 0.91 0.98 0.94 0.86 0.80 0.69 0.65 0.65 0.56 0.45 0.44 0.47 0.50 0.50 0.44 0.38 0.34 0.32 0.30 0.28 0.27 0.25 0.24"}, "peaks_in_eV_(and_Mb)": {"r²SCAN, whole hole": "534.4 (0.85), 537.7 (1.02), 543.4 (0.53)", "r²SCAN, half a hole": "534.2 (0.77), 538.2 (1.17), 540.2 (0.96), 543.1 (0.71)", "LAK, whole hole": "534.2 (0.81), 537.5 (0.98), 543.3 (0.51)"}, "edge_eV": {"r²SCAN, whole hole": 532.17, "r²SCAN, half a hole": 532.08, "LAK, whole hole": 532.03}, "mean_energy_eV": {"r²SCAN, whole hole": 538.82, "r²SCAN, half a hole": 539.2, "LAK, whole hole": 538.75}}, "absorption_with_the_defect": {"cross-section_in_Mb_at_every_0.5_eV_from_528_eV": {"r²SCAN, whole hole": "0.00 0.00 0.00 0.00 0.00 0.01 0.05 0.13 0.27 0.44 0.59 0.70 0.75 0.79 0.75 0.69 0.73 0.85 0.98 1.04 1.02 0.85 0.70 0.60 0.55 0.55 0.54 0.48 0.42 0.40 0.43 0.46 0.48 0.45 0.42 0.39 0.34 0.32 0.32 0.32 0.31", "r²SCAN, half a hole": "0.00 0.00 0.00 0.00 0.02 0.05 0.11 0.19 0.30 0.45 0.62 0.69 0.74 0.76 0.71 0.70 0.78 0.89 0.99 1.13 1.21 1.10 0.93 0.77 0.73 0.73 0.68 0.58 0.53 0.54 0.57 0.60 0.58 0.57 0.53 0.45 0.40 0.38 0.38 0.37 0.35", "LAK, whole hole": "0.00 0.00 0.00 0.00 0.00 0.02 0.06 0.15 0.29 0.46 0.61 0.71 0.76 0.78 0.70 0.66 0.72 0.85 0.97 1.02 0.94 0.75 0.63 0.57 0.53 0.53 0.51 0.45 0.40 0.40 0.42 0.45 0.46 0.43 0.42 0.38 0.33 0.32 0.32 0.32 0.30"}, "peaks_in_eV_(and_Mb)": {"r²SCAN, whole hole": "534.5 (0.79), 537.6 (1.05), 543.9 (0.48)", "r²SCAN, half a hole": "534.3 (0.76), 537.9 (1.22), 543.5 (0.60)", "LAK, whole hole": "534.3 (0.78), 537.5 (1.02), 543.8 (0.47)"}, "edge_eV": {"r²SCAN, whole hole": 531.95, "r²SCAN, half a hole": 531.8, "LAK, whole hole": 531.88}, "mean_energy_eV": {"r²SCAN, whole hole": 538.81, "r²SCAN, half a hole": 539.06, "LAK, whole hole": 538.74}}, "change_from_the_perfect_film_eV": {"edge": {"r²SCAN, whole hole": -0.22, "r²SCAN, half a hole": -0.28, "LAK, whole hole": -0.16}, "mean energy": {"r²SCAN, whole hole": -0.02, "r²SCAN, half a hole": -0.14, "LAK, whole hole": -0.01}}, "run_times": ["r²SCAN ground state, with core levels and field gradients, in VASP, 2 runs (155 to 156 atoms): 419 to 522 s each on 16 vCPUs (AMD EPYC, Intel Xeon).", "r²SCAN single point with a core hole, and its absorption at that density, in VASP, 2 runs (155 to 156 atoms): 1,476 to 2,326 s each on 16 vCPUs (AMD EPYC).", "r²SCAN single point with half a core hole, and its absorption at that density, in VASP, 2 runs (155 to 156 atoms): 1,771 to 2,235 s each on 16 vCPUs (AMD EPYC, Intel Xeon).", "LAK single point with a core hole, and its absorption at that density, in VASP, 2 runs (155 to 156 atoms): 1,351 to 1,561 s each on 16 vCPUs (AMD EPYC, Intel Xeon).", "LAK ground state, with core levels and field gradients, in VASP, 2 runs (155 to 156 atoms): 541 to 619 s each on 16 vCPUs (AMD EPYC)."]}